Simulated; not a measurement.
{"formula": "TbTaO4", "space_group": "P2/c", "property": "phonon spectrum", "method": {"name": "harmonic phonons by finite displacements in r²SCAN", "program": "Our DFT code for the forces and phonopy 4.13 for the interpolation, with our own scripts for the force constants and sums", "known_error": "In our tests of r²SCAN on insulators without moments, the highest optical frequency at Γ, without any longitudinal shift, was typically 1.3% from the measured one (91 crystals) and the entropy at 298 K 1.2% (62), with nine in ten within about 6 and 4%, but one soft polar mode was 30% too low."}, "notes": ["The force constants are from frozen waves at 8 distinct wavevectors, on a superlattice that is at least 10 Å across.", "The LO–TO splitting is from Born charges and ε∞ found by perturbation theory in our DFT code with r²SCAN.", "The optical frequencies at Γ are without the shift of the longitudinal modes.", "The sums over the modes are given whether or not the crystal survives to each temperature, and leave out anharmonicity and thermal expansion.", "The sums also lack the part of the 4f electrons that are held in the core.", "An instability between the calculated wavevectors could be missed, as could a weak one to a uniform strain.", "The Debye temperature is that of a Debye spectrum with the same mean frequency, and can lie far from the usual one, which rests on the sound waves.", "The dispersion's lines are in the reciprocal axes of the conventional cell, and run from Γ up to the wave that doubles the primitive cell. A point with * is interpolated, which is least sure for the lowest branches, and can make a real mode imaginary. At ζ = 0 the longitudinal modes have their shift for that direction.", "Wavevectors q are in the reciprocal axes of the conventional cell.", "Our tests of these vibrations against measurement had no crystal with a partly filled 4f shell in the core.", "The values leave out spin–orbit coupling.", "The remaining notes are on the crystal's structure and ground state.", "Tb is calculated as trivalent, with its 4f electrons held in the core, so their moment and levels are left out. Its PAW file is pslibrary's, regenerated with an added f projector that was set by agreement with VASP.", "Tb's filled 4f level can really lie above the anions' bands, and narrow the gap greatly.", "The gap in r²SCAN is usually too narrow, unless a real 4f level lies inside it.", "The ground state's values with spin–orbit coupling are our DFT code's without it, plus the changes that VASP finds in r²SCAN, since our DFT code can't add it with our PAW files that hold 4f electrons in the core."], "structure": {"cell": {"a": 5.13, "b": 5.462, "c": 5.323, "beta": 96.57}, "sites": [["Tb", "2e", 0, 0.2352, 0.25], ["Ta", "2f", 0.5, 0.6945, 0.25], ["O", "4g", 0.252, 0.0838, 0.6008], ["O", "4g", 0.2684, 0.4381, 0.9902]], "relaxed_in": "r²SCAN", "starting_structure": "a calculated one from the Materials Project"}, "values": {"has_imaginary_modes": false, "highest_frequency_cm-1": 832, "optical_frequencies_at_gamma_cm-1": [110, 113, 126, 142, 145, 149, 166, 179, 183, 200, 231, 264, 269, 280, 281, 303, 323, 350, 384, 413, 418, 424, 505, 506, 532, 544, 614, 657, 657, 663, 691, 797, 815], "highest_longitudinal_frequency_at_gamma_cm-1": 832, "frequencies_at_zone_boundary_cm-1": {"q = (0, 1/2, 0)": [67, 72, 89, 102, 109, 137, 138, 158, 161, 165, 172, 181, 224, 253, 268, 276, 296, 304, 331, 332, 347, 352, 442, 444, 460, 495, 496, 526, 530, 650, 664, 688, 689, 690, 826, 826], "q = (0, 0, 1/2)": [72, 72, 95, 95, 129, 129, 155, 155, 166, 166, 193, 193, 230, 230, 266, 266, 289, 289, 345, 345, 351, 351, 396, 396, 485, 485, 517, 517, 610, 610, 661, 661, 726, 726, 805, 805], "q = (1/2, 0, 0)": [76, 81, 94, 95, 125, 133, 156, 162, 162, 163, 178, 185, 226, 232, 253, 255, 264, 276, 344, 355, 366, 390, 410, 434, 480, 482, 498, 525, 593, 623, 625, 640, 662, 800, 818, 827], "q = (1/2, 1/2, 0)": [83, 88, 103, 111, 116, 131, 153, 155, 161, 164, 188, 192, 235, 243, 264, 269, 300, 320, 321, 353, 386, 396, 421, 433, 450, 461, 507, 518, 621, 628, 630, 634, 651, 779, 793, 825], "q = (1/2, 0, 1/2)": [88, 88, 104, 104, 126, 126, 135, 135, 184, 184, 191, 191, 242, 242, 267, 267, 304, 304, 342, 342, 369, 369, 403, 403, 476, 476, 518, 518, 596, 596, 634, 634, 732, 732, 811, 811], "q = (1/2, 1/2, 1/2)": [88, 88, 99, 99, 110, 110, 128, 128, 194, 194, 202, 202, 254, 254, 267, 267, 304, 304, 350, 350, 384, 384, 435, 435, 457, 457, 507, 507, 601, 601, 641, 641, 713, 713, 808, 808], "q = (0, 1/2, 1/2)": [103, 103, 105, 105, 133, 133, 145, 145, 170, 170, 184, 184, 244, 244, 282, 282, 314, 314, 325, 325, 370, 370, 434, 434, 458, 458, 502, 502, 573, 573, 656, 656, 723, 723, 822, 822]}, "dispersion_cm-1": {"(ζ, 0, 0)": {"ζ = 0": [0, 0, 0, 110, 113, 126, 142, 146, 149, 179, 179, 183, 231, 239, 264, 269, 280, 281, 323, 350, 366, 384, 417, 418, 424, 505, 506, 544, 566, 614, 657, 663, 691, 797, 815, 815], "ζ = 1/4*": [44, 46, 94, 112, 118, 125, 132, 148, 154, 173, 183, 189, 228, 236, 264, 267, 269, 278, 326, 357, 367, 386, 412, 427, 443, 502, 504, 534, 577, 618, 642, 654, 675, 805, 809, 823], "ζ = 1/2": [76, 81, 94, 95, 125, 133, 156, 162, 162, 163, 178, 185, 226, 232, 253, 255, 264, 276, 344, 355, 366, 390, 410, 434, 480, 482, 498, 525, 593, 623, 625, 640, 662, 800, 818, 827]}, "(0, ζ, 0)": {"ζ = 0": [0, 0, 0, 110, 113, 126, 145, 148, 149, 166, 179, 183, 200, 231, 269, 280, 281, 290, 303, 327, 350, 413, 418, 424, 475, 505, 506, 532, 550, 657, 657, 663, 691, 713, 815, 832], "ζ = 1/4*": [40, 44, 71, 102, 121, 121, 146, 146, 157, 165, 182, 183, 214, 242, 274, 276, 285, 291, 315, 330, 346, 387, 423, 438, 469, 501, 512, 529, 533, 652, 662, 672, 691, 704, 819, 831], "ζ = 1/2": [67, 72, 89, 102, 109, 137, 138, 158, 161, 165, 172, 181, 224, 253, 268, 276, 296, 304, 331, 332, 347, 352, 442, 444, 460, 495, 496, 526, 530, 650, 664, 688, 689, 690, 826, 826]}, "(0, 0, ζ)": {"ζ = 0": [0, 0, 0, 110, 113, 126, 142, 149, 152, 170, 179, 183, 201, 231, 264, 269, 280, 281, 323, 346, 350, 384, 418, 424, 469, 505, 506, 544, 605, 614, 657, 663, 691, 748, 797, 815], "ζ = 1/4*": [43, 47, 89, 110, 114, 122, 136, 142, 166, 172, 187, 190, 212, 241, 252, 272, 279, 308, 310, 347, 357, 368, 403, 415, 474, 502, 510, 527, 606, 613, 658, 663, 703, 743, 799, 812], "ζ = 1/2": [72, 72, 95, 95, 129, 129, 155, 155, 166, 166, 193, 193, 230, 230, 266, 266, 289, 289, 345, 345, 351, 351, 396, 396, 485, 485, 517, 517, 610, 610, 661, 661, 726, 726, 805, 805]}}, "density_of_states": {"bin_width_cm-1": 50, "percent_of_modes": [1, 6, 14, 11, 5, 10, 7, 7, 5, 5, 6, 2, 5, 5, 2, 1, 5]}, "mean_frequency_cm-1": 361, "mean_frequency_by_element_cm-1": {"Tb": 142, "Ta": 187, "O": 460}, "debye_temperature_of_the_mean_frequency_K": 693, "widest_gap_cm-1": 0, "zero_point_energy_meV_per_atom": 67.2, "vibrational_free_energy_meV_per_atom": {"50 K": 67, "100 K": 65, "200 K": 56, "298 K": 39, "600 K": -49, "1000 K": -221}, "vibrational_entropy_J_per_K_mol_atoms": {"50 K": 1.4, "100 K": 5.2, "200 K": 13.2, "298 K": 20.0, "600 K": 34.9, "1000 K": 47.0}, "isochoric_heat_capacity_J_per_K_mol_atoms": {"50 K": 3.2, "100 K": 8.2, "200 K": 15.1, "298 K": 18.9, "600 K": 23.0, "1000 K": 24.2}, "isochoric_specific_heat_at_298_K_J_per_g_K": 0.281, "mean_on_site_force_constant_N_per_m": {"Tb": 227, "Ta": 592, "O": 234}, "rms_displacement_along_one_axis_at_298_K_Å": {"Tb": 0.061, "Ta": 0.055, "O": 0.076}, "rms_displacement_along_one_axis_at_0_K_Å": {"Tb": 0.03, "Ta": 0.026, "O": 0.054}, "rms_displacement_by_axis_at_298_K_Å": {"Tb": {"a": 0.06, "b": 0.062, "c": 0.061}, "Ta": {"a": 0.056, "b": 0.058, "c": 0.052}, "O": {"a": 0.074, "b": 0.076, "c": 0.077}}}, "ground_state": {"method": "r²SCAN", "program": "our DFT code", "energy_above_hull_meV_per_atom": 0, "magnetic_order_without_4f_moments": "none"}, "notes_on_the_results": {"notes": ["The zone's boundary is listed only where a wave doubles the cell. The softest mode there has 47% of its kinetic energy on Tb and 46% on Ta.", "The spectrum has no gap wider than 6 cm⁻¹."]}, "run_times": {"this_property": ["Our DFT code, r²SCAN single point, 21 runs (12 atoms, 96 k-points): 9 to 21 s each on 4 vCPUs (AMD EPYC), summing to 6.2 min.", "Our DFT code, r²SCAN single point, 64 runs (24 atoms, 48 k-points): 10 to 17 s each on 16 vCPUs, summing to 14 min.", "Our DFT code, r²SCAN DFPT permittivity and Born charges with their ground state (12 atoms, 72 k-points, 288-point k-mesh for the field's response in a reduced basis, 8×8×8 k-mesh for the sum of the electric susceptibility): 94 s on 16 vCPUs (AMD EPYC).", "phonopy, phonon spectrum and thermal properties from given force constants (12 atoms): 9 s on 4 vCPUs (Intel Xeon).", "phonopy, phonon density of states from given force constants (12 atoms): 4 s on 4 vCPUs (Intel Xeon).", "phonopy, phonon dispersion from given force constants (12 atoms): 2 s on 4 vCPUs (AMD EPYC).", "Together these used 4.5 vCPU-hours."]}}